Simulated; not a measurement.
{"formula": "ZrFeRh4Zn2", "space_group": "P4/mmm", "property": "electric field gradients and quadrupole couplings", "method": {"name": "r²SCAN", "program": "dft", "known_error": "In our tests on 74 crystals, none a known magnet or with a U, 83 quadrupole couplings lay typically 10% from the measured ones, but small ones can be far off, and in four salts with nearly degenerate d orbitals Fe's Mössbauer splittings were mostly 1.6 to 3 times too large."}, "notes": ["The gradients are for atoms at rest. Vzz is the tensor's principal value of largest size. A coupling is the size of eQVzz/h, for the isotope's tabulated quadrupole moment Q (Stone, IAEA, INDC(NDS)-0833, 2021). A site's number counts its element's sites in the structure's order.", "The gradients are those of the magnetic state, whose order, uneven filling of the orbitals or slight distortion can give a site a gradient or an asymmetry that the structure's symmetry forbids. Where it makes a site's atoms differ, the largest is given. An NQR line leaves out the hyperfine field of that order, which would split it.", "The remaining notes are on the crystal's structure and ground state.", "r²SCAN can give a metal moments that are too large, or that the real one lacks, and can choose the wrong order."], "caution": "Some of these results are doubtful; see the notes after them.", "structure": {"cell": {"a": 4.308, "c": 6.153}, "sites": [["Zr", "1a", 0, 0, 0], ["Fe", "1d", 0.5, 0.5, 0.5], ["Rh", "4i", 0, 0.5, 0.2635], ["Zn", "1b", 0, 0, 0.5], ["Zn", "1c", 0.5, 0.5, 0]], "relaxed_in": "r²SCAN", "starting_structure": "a calculated one from the Open Quantum Materials Database"}, "values": {"sites": {"Zr": {"Vzz_1e21_V_per_m2": 0.52, "asymmetry": 0.0, "isotope": "91Zr", "quadrupole_coupling_size_MHz": 2.23, "highest_NQR_line_MHz": 0.668}, "Fe": {"Vzz_1e21_V_per_m2": -0.08, "asymmetry": 0.0}, "Rh": {"Vzz_1e21_V_per_m2": -2.46, "asymmetry": 0.14}, "Zn1": {"Vzz_1e21_V_per_m2": -0.18, "asymmetry": 0.0, "Vzz_axis": "along c", "isotope": "67Zn", "quadrupole_coupling_size_MHz": 0.519, "highest_NQR_line_MHz": 0.156}, "Zn2": {"Vzz_1e21_V_per_m2": 0.2, "asymmetry": 0.0, "Vzz_axis": "along c", "isotope": "67Zn", "quadrupole_coupling_size_MHz": 0.599, "highest_NQR_line_MHz": 0.18}}}, "ground_state": {"method": "r²SCAN", "program": "dft", "energy_above_hull_meV_per_atom": 0, "magnetic_order": "ferromagnetic"}, "notes_on_the_results": {"notes": ["At Zn1, a coarser mesh of k-points changes the gradient by 10%.", "At Zn2, a coarser mesh of k-points changes the gradient by 7%.", "At Zr, Fe and Rh, a coarser mesh of k-points may change the gradient by up to a quarter, or by 0.04 × 10²¹ V/m² where it is small."]}, "run_times": {"this_property": ["r²SCAN single point with electric field gradients, 2 runs (8 atoms, spin-polarised): 37 s (1,694 k-points) and 70 s (3,528 k-points) on 16 vCPUs (AMD EPYC)."]}}